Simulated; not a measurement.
{"formula": "C6H6AgNO4", "space_group": "P2_1/c", "property": "orbital make-up of the electronic states", "method": {"name": "r²SCAN+rVV10, with Löwdin's projections of the states", "program": "our DFT code", "known_error": "In our tests on 61 crystals, our DFT code and VASP agreed within 0.05 eV on a centre and 1 point on a share nine times in ten, but another choice of orbitals often changes a share by 10 to 60% of itself, and typically moves a centre by 0.1 eV, or by 0.3 for an early metal's d and 0.7 for a metal's p."}, "notes": ["Our DFT code projects the states on free atoms' orbitals, made orthogonal by Löwdin's method, and our own script averages over energy, so counts and shares are approximate.", "A shell's centre is the mean energy of the middle 80% of its filled states, over all its element's atoms, and its marks are the means around their 10% and 90% points. Its count includes its share of the bonds, so a formally empty shell has one too.", "What a shell has below the lowest energy that is counted, as in the 2s bands of N, O and F, is left out, so its count can be short.", "Energies are from the valence-band top, and states are counted down to −12 eV. A shell may have gaps between its marks, so its centre is a mean and needn't be a level. Weight in a distant band can pull a mark far out, and the centre too.", "The shares of the highest filled and the lowest empty state are means over any states that are degenerate with them. Those within 0.3 eV can differ, since a flatter band nearby can outweigh that state.", "The rest of the states lies in shells that aren't named, such as most elements' outer s, or in no orbital, as between the atoms. Most metals' empty p shells aren't projected on, so their neighbours' counts and shares take in part of that weight.", "The remaining notes are on the crystal's structure and ground state.", "r²SCAN+rVV10 puts Cu's and Ag's filled d levels too high, so such a compound's gap is typically 0.6 to 1.1 eV too narrow, and can close."], "caution": "The crystal's structure or ground state is in some doubt; see the notes after the results.", "values": {"filled_shells": {"Ag 4d": {"electrons_per_atom": 9.8, "centre_eV": -2.22, "lower_mark_eV": -3.5, "upper_mark_eV": -0.7}, "C 2p": {"electrons_per_atom": 2.4, "centre_eV": -5.5, "lower_mark_eV": -8.9, "upper_mark_eV": -1.9}, "O 2p": {"electrons_per_atom": 4.7, "centre_eV": -3.9, "lower_mark_eV": -7.9, "upper_mark_eV": -1.2}, "N 2p": {"electrons_per_atom": 2.1, "centre_eV": -7.12, "lower_mark_eV": -8.5, "upper_mark_eV": -3.3}, "H 1s": {"electrons_per_atom": 0.5, "centre_eV": -6.6, "lower_mark_eV": -9.0, "upper_mark_eV": -4.4}}, "shares_within_0.3_eV_of_the_valence_band_top_percent": {"Ag 4d": 60, "O 2p": 33, "C 2p": 3, "the rest": 4}, "shares_within_0.3_eV_of_the_conduction_band_bottom_percent": {"C 2p": 53, "O 2p": 20, "N 2p": 19, "Ag 4d": 1, "the rest": 7}, "shares_of_the_highest_filled_state_percent": {"Ag 4d": 59, "O 2p": 35, "C 2p": 3, "the rest": 4}, "shares_of_the_lowest_empty_state_percent": {"C 2p": 52, "O 2p": 19, "N 2p": 18, "the rest": 10}}, "structure": {"cell": {"a": 3.455, "b": 17.269, "c": 11.396, "beta": 93}, "sites": [["Ag", "4e", 0.1899, 0.0294, 0.4075], ["C", "4e", 0.1549, 0.708, 0.4484], ["C", "4e", 0.1487, 0.647, 0.9229], ["C", "4e", 0.2266, 0.635, 0.4065], ["C", "4e", 0.2344, 0.7269, 0.8817], ["C", "4e", 0.3951, 0.7379, 0.7733], ["C", "4e", 0.4621, 0.6884, 0.2336], ["O", "4e", 0.0139, 0.141, 0.481], ["O", "4e", 0.1691, 0.0824, 0.867], ["O", "4e", 0.2468, 0.5923, 0.8576], ["O", "4e", 0.4386, 0.5561, 0.2602], ["N", "4e", 0.3749, 0.6259, 0.2994], ["H", "4e", 0.0299, 0.7131, 0.5331], ["H", "4e", 0.021, 0.5887, 0.698], ["H", "4e", 0.1671, 0.5826, 0.4542], ["H", "4e", 0.3071, 0.0363, 0.8432], ["H", "4e", 0.4128, 0.1754, 0.3491], ["H", "4e", 0.4741, 0.6888, 0.7201]], "relaxed_in": "r²SCAN+rVV10", "starting_structure": "a measured one from the Crystallography Open Database"}, "ground_state": {"method": "r²SCAN+rVV10", "program": "our DFT code", "energy_above_hull_meV_per_atom": 301, "magnetic_order": "none"}, "notes_on_the_results": {"notes": ["The remaining notes are on the crystal's structure and ground state.", "Its volume ends 6% smaller than in the measured structure from which it began.", "The crystal's strongest bonds, judged by their lengths, formed layers before its relaxation, and now form a three-dimensional network."]}, "run_times": {"this_property": ["Our DFT code, r²SCAN+rVV10 single point with density of states (72 atoms, 63 k-points, 320-point k-mesh for the density of states): 3.6 min on 16 vCPUs (AMD EPYC)."]}}